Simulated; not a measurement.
{"formula": "CrAs", "space_group": "P6_3/mmc", "property": "magnetic moments under pressure", "method": {"name": "r²SCAN, from cells of slightly less and more volume with the shape and atoms relaxed, at 0 K", "program": "dft", "known_error": "In our tests of r²SCAN on three strongly magnetic metals, the net moment's fall with pressure was within 12% of the measured one in two of them, but three times too small in YFe₂, and in 29 crystals whose d ln m/d ln V was 1 or more, another meta-GGA found no magnetic order in half, and typically differed by a factor of two in the rest."}, "notes": ["r²SCAN can give V, Cr or Mn moments that are too large, or that the real metal lacks, and may then make it far too soft. In one test, on ten metals in which a third or more of the atoms were of those elements and had at least 1 μB, three bulk moduli were 24 to 43% below the measured ones, and the rest within 18%.", "The remaining notes are on the crystal's structure and ground state.", "r²SCAN can give a metal moments that are too large, or that the real one lacks, and can choose the wrong order.", "r²SCAN's large moments on Cr made several metals' volumes over 5% too large in our tests."], "caution": "The crystal's structure or ground state is in some doubt; see the notes after the results.", "values": {"log_moment_slope_with_log_volume": 0.79, "hydrostatic_bulk_modulus_GPa": 103}, "structure": {"cell": {"a": 3.759, "c": 5.46}, "sites": [["Cr", "2a", 0, 0, 0], ["As", "2c", "1/3", "2/3", 0.25]], "relaxed_in": "r²SCAN", "starting_structure": "a measured one from the Crystallography Open Database"}, "ground_state": {"method": "r²SCAN", "program": "dft", "energy_above_hull_meV_per_atom": 0, "magnetic_order": "antiferromagnetic"}, "notes_on_the_results": {"notes": ["With 2% less and more volume (steps of 0.02 in ln V), and the shape and atoms relaxed, in the same magnetic order, the pressure changes by +2.14 and −1.96 GPa, which is a bulk modulus of 103 GPa. Each 1% of volume changes a by 0.29% and c by 0.42%.", "The integral of the spin density's size, which is 1.64 μB per atom, changes by −1.59% when squeezed and by +1.57% when stretched, so d ln m/d ln V is 0.79.", "The remaining notes are on the crystal's structure and ground state.", "Its volume ends 7% larger than in the measured structure from which it began, which is beyond the usual error.", "The crystal's relaxation began in space group Pnma with 8 atoms in the primitive cell, and ended within 0.03 Å of the higher symmetry of space group P6_3/mmc."]}, "run_times": {"this_property": ["r²SCAN relaxation in a fixed cell, 6 runs (8 atoms, 672 k-points, spin-polarised): from 22 s (1 step) to 40 s (3 steps) on 16 vCPUs (AMD EPYC), summing to 2.8 min."]}}